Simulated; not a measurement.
{"formula": "Rh2O3", "space_group": "R-3c", "property": "relaxed structure and ground state", "method": {"name": "r²SCAN", "program": "VASP 6.6.1", "in_general": "The crystal is relaxed with density functional theory in VASP, a plane-wave PAW code, using r²SCAN, a meta-GGA functional, with spin. DFT starts from a learned potential's guess (PET-MAD or PET-OMat) where that lies near the starting structure, and from the starting structure too where the guess goes far. A few collinear magnetic orders are tried wherever a moment survives, and the relaxation keeps the starting symmetry unless such an order lowers it. All this is at 0 K, for perfectly ordered crystals, without zero-point energy, spin–orbit coupling, a Hubbard U or long-range dispersion forces. VASP gives the energies, forces and stresses, and our own optimiser moves the atoms and the cell, with the stress corrected for the finite cutoff."}, "values": {"volume_Å3_per_atom": 10.58, "density_g_per_cm3": 7.96, "formation_energy_eV_per_atom": -0.898, "cohesive_energy_eV_per_atom": 4.75, "band_gap_eV": 0.98, "least_direct_gap_eV": 1.2, "magnetic_order": "none"}, "structure": {"cell": {"a": 5.138, "c": 13.89}, "sites": [["Rh", "12c", 0, 0, 0.151], ["O", "18e", 0.2998, 0, 0.25]], "relaxed_in": "r²SCAN", "starting_structure": "a calculated one from the Materials Project", "before_relaxation": {"space_group": "R-3c", "cell": {"a": 5.143, "c": 13.887}, "sites": [["Rh", "12c", 0, 0, 0.1508], ["O", "18e", 0.2999, 0, 0.25]]}}, "notes_on_the_results": {"notes": ["Relaxed Rh₂O₃: space group R-3c, 10 atoms in the primitive cell, 10.58 Å³ per atom, 7.96 g/cm³", "Neighbours: Rh has 6 O (3 at 2.03 and 3 at 2.06 Å) [RhO₆ octahedron, angles 80 to 100°]. O has 4 Rh (2 at 2.03 and 2 at 2.06 Å). The shortest Rh–Rh distance is 2.75 Å.", "Formation energy: −0.898 eV per atom, from fcc Rh (space group Fm-3m) and O₂ molecules.", "Cohesive energy: 4.75 eV per atom, from free atoms. The elements' own are Rh 5.42, O 2.81. These all leave out spin–orbit coupling, which usually lowers a free atom's energy more than a bound one's, and so would probably lower the crystal's cohesive energy by up to about 0.07 eV per atom.", "Magnetism: no moments survive from a start with parallel spins.", "Band gap (r²SCAN): 0.98 eV, indirect, from Γ to the zone-boundary point k = (0, 0.5, 1). The least direct gap is 1.20 eV, at a point near k = (0, 0.22, 0.27). Here k is in the reciprocal axes of the conventional cell."]}, "run_times": {"this_calculation": ["VASP, r²SCAN single point, 2 runs (10 atoms): 1.9 min (4×4×4 k-mesh, spin-polarised, light settings) and 2.7 min (6×6×6 k-mesh) on 4 vCPUs (AMD EPYC).", "The learned potential PET-OMat, finite-difference Hessian to precondition DFT's relaxation (10 atoms): 8 s on 4 vCPUs (Intel Xeon).", "VASP, r²SCAN relaxation (10 atoms, 108 k-points, 2 steps): 3.1 min on 4 vCPUs (AMD EPYC).", "VASP, r²SCAN single point with band energies (10 atoms, 6×6×6 k-mesh, bands at 203 k-points): 11 min on 4 vCPUs (AMD EPYC).", "Together these used 76 vCPU-minutes."]}}